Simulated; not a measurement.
{"formula": "YScCr2Si2C", "space_group": "Cm", "property": "altermagnetism and spin splitting", "method": {"name": "r²SCAN", "program": "dft", "known_error": "Its classing of a given order agreed with a second analysis for all 137 antiferromagnets in our tests, so it is as sure as the calculated order and structure."}, "notes": ["The remaining notes are on the crystal's structure and ground state.", "r²SCAN puts the magnetic metals Cr, Fe and Co too low in energy beside many of their compounds, so one that has been made can seem unstable, most of all where that element is among its competing phases.", "r²SCAN can give a metal moments that are too large, or that the real one lacks, and can choose the wrong order."], "values": {"is_altermagnet": false, "largest_spin_moment_within_a_sphere_μB": 1.75}, "structure": {"cell": {"a": 10.531, "b": 3.779, "c": 6.822, "beta": 125.99}, "sites": [["Y", "2a", 0, 0, 0], ["Sc", "2a", 0.1382, 0, 0.5812], ["Cr", "2a", 0.3666, 0, 0.2146], ["Cr", "2a", 0.7769, 0, 0.3767], ["Si", "2a", 0.4322, 0, 0.62], ["Si", "2a", 0.7073, 0, 0.9597], ["C", "2a", 0.5749, 0, 0.308]], "relaxed_in": "r²SCAN", "starting_structure": "a calculated one from the Open Quantum Materials Database"}, "ground_state": {"method": "r²SCAN", "program": "dft", "energy_above_hull_meV_per_atom": 38, "magnetic_order": "antiferromagnetic"}, "notes_on_the_results": {"notes": ["In the calculated order, spins are opposed in all of the Cr1–Cr2 pairs at 2.63 Å and in none at 3.78 Å. An element's sites are numbered as they come in the structure. The real crystal's pattern can be another.", "It isn't an altermagnet, since a translation takes one spin's atoms to the other's, which makes the two spins' bands the same at every k-point. None of the orders that were searched is one."]}}